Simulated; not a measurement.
{"step": "chd* → cyclo[CH2CHCHCHCHCH]* + H*", "covered_by": "F*, 10 in the cell, or 9.9 a nm²", "abbreviations": {"chd": "1,3-cyclohexadiene, C6H8"}, "face": "Rh(111)", "about": "Part of a network of reactions for the thermal atomic layer deposition of Rh on itself. The slab was cut from the crystal at rev-vdW-DF2's lattice (a = 3.811 Å), and is 6.6 Å thick, with its lowest 50% of atoms held. In rev-vdW-DF2's tests of this slab with Cl, CO and an adatom, a finer k-mesh than the energies' moved an energy of adsorption by up to 0.01 eV (0.6%), a wider cell (where the site was the same) by 0.04 eV (2.1%), and more held layers by 0.06 eV (3.0%), where the percentages are of those energies' mean size. The clean slab has no moment in rev-vdW-DF2, but r²SCAN+rVV10 has a magnetic state that is 3 meV an atom lower, which isn't used.", "method": "Plane-wave PAW DFT in our DFT code. rev-vdW-DF2 made the structures and vibrations, from starts that learned potentials proposed, and r²SCAN+rVV10, optB88-vdW and RPBE are single points on those structures. optB88-vdW is close kin to rev-vdW-DF2, so their agreement shows little. RPBE has no dispersion, so it binds large fragments too weakly, to the slab and to each other. A star marks what is adsorbed. Energies are electronic, with no zero-point energy unless they say so. PET-MAD ran with D3 dispersion. The slab is Rh64, with its lowest 32 atoms held, in a cell of 1.01 nm² by 25 Å, with a dipole correction. Its k-mesh is 2×2 shifted for structures and 3×3 shifted for energies, which are extrapolated from a Gaussian smearing of 0.2 eV. Each energy had a search for lower electronic states. rev-vdW-DF2's also tested for a magnet, and the other methods have spin only where it found one. In a bond or a structure the slab's atoms are marked (s) and the layer's (l), and z is from the slab's highest atom under the layer alone. Atoms count as bonded within 1.22 times the sum of their covalent radii plus 0.1 Å, and hollows of different stacking aren't told apart. Wavenumbers are with the slab held still, so by the reduced mass the stretch of a bond to one of its atoms is too low, by up to about half where that atom is much the lighter. The layer is held still too, so the stretch of a heavy atom's bond to one of its light atoms can be several times too low. The layer's copies are spectators, and whatever the equation names is added to them. Every structure has that same count, which stay whole on the slab but are arranged anew, and its energy is taken against the layer alone, as its own search arranged it, which needn't be the lowest way. What is added can squeeze the spectators into the rest of a small cell, which can cost more than on a wide face at this coverage. Only a metal atom that is added, bare or in a complex, may bond to spectators, and not if one of its ligands is their like. Any other bond to one counts as another species, and so as another step. Whether such a layer would form, or last at a process's temperature, isn't tested here. Each reactant and product is at its lowest found, in a cell of its own with the whole layer.", "the_layer_alone_in_rev-vdW-DF2": {"copies_by_their_bonds": {"F to 2 Rh": 4, "F to 1 Rh": 3, "F to 3 Rh": 3}}, "search": "The learned potential PET-MAD began 18 scans and 40 guesses with the bonds half made, tried tops in 64 further arrangements of the spectators, and refined the lowest. DFT tried 2 of its lowest paths, and a lower one may exist. Moves between sites, of the spectators too, are taken to be faster than the step.", "known_errors": ["Against 15 barriers of small molecules on Ru, Rh, Ir and NiAl, derived from measurements (three are those of functionals that match molecular beams, one of them RPBE), the mean absolute error was 0.41 eV (46% of the mean size) in rev-vdW-DF2, 0.50 (55%) in r²SCAN+rVV10, 0.35 (39%) in optB88-vdW and 0.16 (18%) in RPBE. On average rev-vdW-DF2 put the 7 from the gas 0.56 eV (77%) too low, the 5 splittings on the surface 0.29 eV (31%) too low and the 3 recombinations 0.28 eV (22%) too high. In rev-vdW-DF2, 29 differences between them of over 0.2 eV (0.87 on average) were 58% off, and 86% had the right sign. So rev-vdW-DF2 missed our pass mark (0.2 eV and 25%, with differences under 50% off and 85% right in sign). RPBE met it. Trends between faces are barely tested. No measured case had a halogen, a precursor or a large ligand, or was on Mo or a silicide.", "That check is of clean faces. Among spectators only two values were checked, water's binding among O on Ru and CO's barrier to burning among O on Rh (with 0.44 of a layer, against the measured 0.5), and the mean absolute error was 0.18 eV (20% of the mean size) in rev-vdW-DF2, 0.33 (37%) in r²SCAN+rVV10, 0.18 (21%) in optB88-vdW and 0.27 (30%) in RPBE. These are too few for a pass.", "A lower arrangement may exist. A fragment that is no step's reactant has seldom had such a start.", "Of 161 random states and tops on covered faces, a search twice as long from another seed found one lower by over 0.1 eV for 29 (18%), by 1.12 eV at most, and only a higher one for 25. It found one for 1 of the 2 that had none.", "In 14 random cases with no spin in the narrower cells, VASP's r²SCAN+rVV10 gave the saddles' heights over their two ends within 0.008 eV of this program's on average (1.0% of their mean size), and 0.04 eV at worst."], "outcome": "The top is a saddle that was converged on DFT's forces, with a negative curvature along its mode. DFT relaxations from its two sides gave the structures before and after it. Those could stop at 0.05 eV/Å, so either may be a shelf and no true minimum.", "top_above_the_reactants_eV": {"covered": {"rev-vdW-DF2": 0.09, "r²SCAN+rVV10": 0.09, "optB88-vdW": 0.12, "RPBE": 0.14, "range": "0.05 eV, 45% of their mean size (0.03 eV without RPBE)"}, "clean": {"rev-vdW-DF2": 0.29, "r²SCAN+rVV10": 0.28, "optB88-vdW": 0.32, "RPBE": 0.31}}, "top_above_the_free_molecule_eV": {"covered": {"rev-vdW-DF2": -2.53, "r²SCAN+rVV10": -2.8, "optB88-vdW": -2.4, "RPBE": -0.25, "range": "2.55 eV, 128% of their mean size (0.40 eV without RPBE)", "signs": "agree"}, "clean": {"rev-vdW-DF2": -2.11, "r²SCAN+rVV10": -2.53, "optB88-vdW": -1.98, "RPBE": -0.39}}, "rise_of_the_top_from_the_clean_face_eV": {"rev-vdW-DF2": -0.42, "r²SCAN+rVV10": -0.27, "optB88-vdW": -0.42, "RPBE": 0.15, "range": "0.57 eV, 181% of their mean size (0.15 eV without RPBE)", "signs": "differ, but only by RPBE's"}, "rates": {"about": "By transition-state theory, at kT/h over the highest in free energy of the top and the two sides, with no tunnelling, diffusion or count of equivalent paths. Where two fragments meet, a constant is per site, and is to be multiplied by both coverages. The adsorbate's atoms vibrate harmonically on a rigid slab, with imaginary modes and those under 50 cm⁻¹ raised to that, which understates the entropy of what is loosely bound. They leave out the layer's own vibrations and the entropy of its arrangements. The products apart have no energy here, so no rise to them is counted.", "°C": [200, 300, 400], "forward": {"rev-vdW-DF2_zero_point_change_to_the_top_eV": -0.08, "rev-vdW-DF2_prefactor_over_the_top_at_300_°C_per_s": "1.0e+13", "log10_rate_constant_per_s": {"rev-vdW-DF2": [12.8, 12.9, 12.9], "r²SCAN+rVV10": [12.8, 12.9, 13.0], "optB88-vdW": [12.5, 12.6, 12.7], "RPBE": [12.3, 12.5, 12.6], "range": [0.5, 0.4, 0.4], "range_without_RPBE": [0.3, 0.3, 0.3]}}, "from_the_gas": {"about": "Of an ideal gas that is trapped at every collision, and then either leaves or takes this step, on 15 sites a nm². It assumes a free way to where the path begins, which may be a ready hole in the layer, so the real chance may be orders of magnitude lower.", "collisions_per_site_and_s_at_10_Pa": [9000.0, 8200.0, 7600.0], "log10_chance_per_collision_if_the_way_in_is_free": {"rev-vdW-DF2": [0.0, 0.0, 0.0], "r²SCAN+rVV10": [0.0, 0.0, 0.0], "optB88-vdW": [0.0, 0.0, 0.0], "RPBE": [-2.6, -3.1, -3.4], "range": [2.6, 3.1, 3.4], "range_without_RPBE": [0.0, 0.0, 0.0]}}}, "in_rev-vdW-DF2": {"apart": {"chd*": "C to 1 Rh (×5); H to 1 Rh", "H*": "H to 3 Rh"}, "along_the_path": {"before": {"eV_against_the_top_on_the_structures_mesh": -0.08, "parting_C7–H8_Å": 1.23, "bonded": "C to 1 Rh (×5); H to 1 Rh"}, "top": {"eV_against_the_top_on_the_structures_mesh": 0.0, "parting_C7–H8_Å": 1.49, "bonded": "C to 1 Rh (×5); H to 1 Rh"}, "after": {"eV_against_the_top_on_the_structures_mesh": -0.16, "parting_C7–H8_Å": 2.12, "bonded": "C to 1 Rh (×5); H to 3 Rh"}}, "at_the_top": {"bonds_to_the_slab_Å": {"C1–Rh(s)": [2.35], "C3–Rh(s)": [2.15], "C5–Rh(s)": [2.26], "C7–Rh(s)": [2.3], "H8–Rh(s)": [1.67], "C13–Rh(s)": [2.23]}, "own_bonds_Å": {"C1–C3": 1.45, "C3–C5": 1.45, "C5–C7": 1.44, "C7–C10": 1.51, "C1–C13": 1.42, "C10–C13": 1.5}, "bader_charge_e": 0.6, "bader_charges_e": {"C1": -0.09, "C3": -0.09, "C5": -0.08, "C7": -0.07, "C10": 0.04, "C13": -0.07}, "work_function_eV": {"the_layer_alone": 7.8, "with_it": 6.48}, "wavenumbers_cm-1": "677i 137 151 165 233 288 310 376 437 521 545 573 616 824 855 866 890 923 930 940 988 1015 1045 1072 1106 1121 1152 1275 1292 1350 1365 1376 1396 1436 1672 2865 3005 3030 3039 3053 3059 3099", "to_the_nearest_spectators_Å": ["H14–F(l) 2.07", "H4–F(l) 2.09", "H8–F(l) 2.14"], "structure_Å": "C1 0.00 0.00 2.11; H2 0.90 -0.62 2.25; C3 -1.28 -0.67 2.07; H4 -1.35 -1.71 2.40; C5 -2.48 0.15 2.13; H6 -3.44 -0.34 2.33; C7 -2.40 1.56 2.41; H8 -2.40 2.47 1.24; H9 -3.32 2.02 2.79; C10 -1.09 2.10 2.93; H11 -1.01 3.19 2.83; H12 -1.07 1.91 4.03; C13 0.09 1.40 2.34; H14 1.07 1.80 2.58; Rh(s) 0.13 1.24 0.12; Rh(s) -1.23 -1.05 -0.05; Rh(s) -2.58 1.23 0.14; F(l) 2.86 1.03 1.89; F(l) -2.74 -3.19 1.87; F(l) -3.87 3.89 1.88"}}, "notes": ["On the clean face, the saddle's mode hardly changes the reacting C–H distance, so it's mainly another motion, such as a turn, a slide or an approach to the slab."], "doubts": ["The barrier to getting through the layer from the gas has no estimate here, and may be what limits this step."], "run_times": ["a search for a fragment's layers with the learned potential PET-MAD (88 atoms): 1,709 s on 16 vCPUs (AMD EPYC).", "anneals by molecular dynamics, and relaxations with a learned potential, and not DFT (74 atoms): 104 s on one shared H100.", "relaxations with a learned potential, and not DFT (74 atoms): 1 s on one shared H100.", "rev-vdW-DF2 relaxation of a slab in our DFT code, 4 runs (74 atoms): 43 to 80 s each on 16 vCPUs (AMD EPYC).", "rev-vdW-DF2 single point on a slab in our DFT code, with a search for lower electronic states, 4 runs (74 to 88 atoms): 21 to 682 s each on 16 vCPUs (AMD EPYC, Intel Xeon).", "a search for a fragment's poses with the learned potential PET-MAD (78 atoms): 771 s on 16 vCPUs (AMD EPYC).", "a search for a step's saddles with the learned potential PET-MAD, 2 runs (78 to 88 atoms): 561 to 1,007 s each on 16 vCPUs (AMD EPYC).", "a search for a fragment's poses among spectators with the learned potential PET-MAD (88 atoms): 329 s on 16 vCPUs (Intel Xeon).", "rev-vdW-DF2 search for a saddle and its ends in our DFT code, with the learned potential PET-MAD choosing the steps (88 atoms): 1,181 s on 16 vCPUs (Intel Xeon).", "r²SCAN+rVV10 single point on a slab in our DFT code, with a search for lower electronic states, 2 runs (74 to 88 atoms): 402 to 674 s each on 16 vCPUs (Intel Xeon).", "optB88-vdW single point on a slab in our DFT code, with a search for lower electronic states, 2 runs (74 to 88 atoms): 104 to 192 s each on 16 vCPUs (Intel Xeon).", "RPBE single point on a slab in our DFT code, with a search for lower electronic states, 2 runs (74 to 88 atoms): 68 to 83 s each on 16 vCPUs (AMD EPYC, Intel Xeon).", "rev-vdW-DF2 force constants of an adsorbate by finite differences in our DFT code, 3 runs (88 atoms): 441 to 532 s each on 16 vCPUs (AMD EPYC, Intel Xeon)."]}